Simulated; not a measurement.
{"material": "amorphous SiO₂/largely crystalline HfO₂ with an oxide layer of 75% W and 25% Yb", "family": "dipole layers between amorphous silica and largely crystalline hafnia", "design": {"dopant": "W", "codopant": "Yb", "share": 25}, "added_cations_1e14_per_cm2": {"W": 5.44, "Yb": 1.81}, "method": "Learned potentials made this structure. NEP89 quenched the two films, and PET-MAD relaxed them, and then, with every mass set to 25 u, melted the middle of the stack at 5000 K, held it at 3200 K for 4.5 ps, cooled it to 1400 K in 9 ps and then to 100 K, and relaxed it. r²SCAN in VASP at 420 eV (PAW, Γ point, dipole correction) then relaxed it for up to 12 steps, towards 0.12 eV/Å. Atoms tagged 0 stayed where the potentials put them, and those tagged 2 moved as one body. A threshold shift is the vacuum step of a blank, which is the same stack with a layer of HfO₂, less this stack's. The learned potential is poor for open 4f shells, so it melted Lu in place of Yb, and only the DFT relaxation tells the two apart. There Yb is trivalent, with its 4f electrons held in the core, so their levels are left out of the gap. Our DFT code has no PAW file of Eu, Gd or Yb with 4f in the core, so VASP calculated these cells. The undoped ones are our DFT code's.", "check_against_measurements": "This method missed its check: for six elements, differences between mean shifts were 0.32 V off, where 0.25 was allowed and predicting no change gives 0.44. That supports a large change's direction, and not its size. The other quantities are unchecked. No measured shift was compared for W. No measured shift was compared for Yb.", "limits": "There is no silicon channel, gate metal or fixed charge, and the layer was put at the interface by hand. The potentials have no explicit long-range electrostatics. PET-MAD's energies favour large dipoles more than r²SCAN's do, so it probably exaggerates differences between layers. The slab's free faces can set its gap. The melt's height is fixed by an assumed volume for each oxide, which the added thickness mostly repeats.", "note": "This is one small glass. Its step scatters from glass to glass by 0.6 to 1.2 V, depending on the layer, so only the mean of many is a prediction. A state's shares are of its weight inside VASP's PAW spheres, and another division would give other shares.", "zero_of_the_shifts": "The blank only adds HfO₂ to HfO₂, which should shift nothing, yet its vacuum step lies 0.26 ± 0.05 V from that of the stack with no layer, for an unknown cause. So the zero of these shifts is unsure by about that much, and those from the blank were mostly more negative than the measured ones. This layer's mean shift is negative from the blank and positive from the stack with no layer, so the calculation doesn't show which way it moves a threshold.", "threshold_shift_of_all_cells_V": {"mean": -0.183, "standard_error": 0.09, "cells": 126, "mean_from_the_stack_with_no_layer": 0.083}, "r2SCAN": {"vacuum_step_hafnia_less_silica_eV": -1.773, "slab_gap_eV": 3.429, "highest_filled_state_shares": {"O": 0.93, "Si": 0.0, "Hf": 0.06, "W": 0.01, "Yb": 0.01}, "lowest_empty_state_shares": {"O": 0.21, "Si": 0.0, "Hf": 0.11, "W": 0.68, "Yb": 0.01}, "threshold_shift_V": 0.133, "largest_force_left_eV_per_angstrom": 1.261, "dopants": {"W": {"effective_coordination_number": 4.57, "oxygen_bond_angstrom": 1.845, "share_of_its_oxygens_on_Si": 0.15, "share_of_its_oxygens_on_Hf": 0.52}, "Yb": {"effective_coordination_number": 5.78, "oxygen_bond_angstrom": 2.211, "share_of_its_oxygens_on_Si": 0.27, "share_of_its_oxygens_on_Hf": 0.45}}, "Si_O_Si_bridges": 45, "oxygens_on_one_Si": 7, "O_O_bonds": 0}, "HSE06_on_that_structure": {"slab_gap_eV": 4.45}, "structure_from_the_learned_potentials": {"cell_angstrom": [10.5, 10.5, 30.0], "elements": "O O Si O Si O Si O O O O Si O Si O O Si O O O O O O Si O O O O Si O O O Si Si Si O O Si O O Si O Si O O Si Si O O Si O Si Si O Si Si O O O O O O O O O O O Si O O Si Si O O Hf Hf O O O Hf Hf O O O O Hf Hf O Hf O Hf Hf O O O O O O O Hf Hf O O O O O O O O O Hf Hf O O O Hf Hf O O Hf O Hf O O O O Hf O Hf Hf O Hf Hf O O O O O Hf O Hf O O O W O O Yb O W O O O O O O O W O W O O O O W O O Yb W O O O O", "tags": "00001100111011010101000000110000100001011011001110101111010001100100101011122122111212212221211121221111211112211212122221222111222112221212122111111111111111111111111111111", "positions_angstrom": [[2.664, 7.051, 7.362], [5.564, 3.476, 7.833], [6.219, 0.589, 6.863], [2.446, 10.055, 8.773], [3.831, 4.82, 12.723], [8.632, 0.275, 10.204], [6.163, 3.412, 6.332], [1.375, 8.033, 5.329], [9.735, 0.195, 12.648], [6.628, 6.736, 9.998], [9.728, 8.409, 11.438], [8.824, 4.387, 7.151], [3.622, 8.261, 15.703], [5.292, 2.348, 11.351], [7.292, 1.156, 7.975], [0.496, 5.87, 11.229], [5.41, 6.345, 5.839], [4.038, 7.06, 9.729], [6.736, 7.254, 5.53], [0.485, 10.263, 10.165], [0.376, 8.959, 7.58], [8.032, 5.595, 7.831], [9.531, 3.603, 8.391], [0.558, 3.048, 8.413], [3.46, 4.846, 8.411], [6.916, 9.828, 6.129], [4.982, 5.69, 11.826], [6.188, 10.127, 9.881], [0.179, 8.973, 5.982], [4.008, 6.889, 5.145], [3.392, 2.081, 8.433], [5.607, 4.732, 5.515], [1.064, 4.348, 11.277], [7.649, 8.38, 6.321], [3.836, 6.4, 8.289], [9.908, 4.815, 6.01], [5.872, 1.86, 5.866], [9.733, 10.033, 11.16], [5.21, 6.528, 7.438], [1.16, 7.833, 9.732], [10.039, 3.109, 13.807], [7.77, 8.082, 7.931], [5.228, 6.946, 10.84], [9.224, 6.716, 9.638], [9.162, 8.438, 5.683], [3.307, 0.58, 7.811], [7.822, 6.786, 8.892], [0.092, 3.717, 12.423], [0.788, 2.215, 14.388], [0.934, 4.253, 5.905], [2.609, 4.486, 11.68], [4.21, 3.451, 8.697], [7.257, 0.839, 9.607], [4.937, 3.26, 12.666], [1.084, 9.281, 9.015], [5.736, 9.916, 11.422], [0.987, 2.714, 5.283], [4.559, 3.244, 10.239], [1.383, 4.032, 7.434], [1.86, 5.415, 5.271], [4.829, 0.07, 7.559], [1.012, 3.364, 9.954], [6.775, 2.05, 10.646], [2.594, 0.757, 6.356], [7.766, 3.491, 6.351], [9.947, 4.2, 15.057], [0.278, 0.039, 5.476], [2.464, 6.873, 5.742], [5.181, 8.411, 11.602], [0.528, 1.597, 7.665], [10.419, 7.207, 10.563], [1.073, 1.298, 6.135], [5.016, 3.277, 21.126], [8.051, 3.014, 20.777], [3.126, 8.329, 20.943], [2.408, 8.741, 24.434], [0.938, 8.744, 23.041], [1.691, 5.978, 15.441], [8.908, 8.752, 22.833], [2.41, 1.739, 24.434], [3.83, 10.34, 17.075], [6.449, 1.882, 18.757], [7.895, 0.224, 20.62], [1.262, 10.492, 24.855], [5.612, 3.665, 15.673], [2.409, 5.237, 24.432], [10.326, 3.49, 23.318], [10.406, 3.816, 21.218], [7.662, 5.243, 24.418], [3.707, 6.99, 24.804], [5.072, 6.992, 23.328], [3.12, 1.234, 20.764], [3.706, 10.49, 24.809], [9.662, 5.102, 19.143], [7.1, 9.984, 12.37], [1.776, 7.002, 21.161], [8.909, 1.742, 22.836], [10.254, 10.457, 21.226], [0.941, 5.24, 23.035], [5.07, 10.491, 23.331], [0.937, 5.529, 20.228], [4.231, 9.02, 19.333], [8.616, 2.392, 13.561], [4.684, 6.952, 21.113], [3.654, 8.745, 22.848], [7.521, 4.305, 17.475], [6.72, 5.37, 20.159], [4.984, 0.341, 21.194], [2.974, 0.404, 15.384], [6.184, 8.743, 23.035], [5.073, 3.491, 23.328], [1.635, 3.978, 15.399], [2.266, 10.1, 20.988], [6.186, 1.74, 23.042], [3.438, 1.229, 18.698], [10.327, 6.992, 23.317], [2.533, 3.084, 18.358], [8.959, 6.995, 24.786], [6.516, 10.49, 24.853], [7.661, 8.743, 24.42], [8.912, 5.244, 22.833], [8.478, 5.008, 20.781], [1.262, 3.492, 24.855], [8.957, 10.494, 24.796], [3.658, 1.738, 22.848], [10.092, 8.812, 18.895], [8.949, 8.96, 20.614], [1.412, 6.699, 18.524], [7.664, 1.74, 24.424], [10.324, 10.494, 23.321], [3.706, 3.487, 24.804], [4.797, 5.075, 20.137], [9.833, 1.846, 20.586], [6.186, 5.243, 23.034], [6.517, 3.495, 24.849], [1.264, 6.989, 24.849], [1.432, 2.175, 19.954], [8.957, 3.493, 24.789], [9.481, 4.892, 17.129], [3.658, 5.238, 22.848], [6.515, 1.641, 20.662], [0.94, 1.743, 23.039], [6.518, 6.994, 24.848], [7.189, 8.205, 19.694], [8.886, 0.822, 17.174], [10.499, 0.407, 16.488], [2.931, 2.904, 16.416], [0.979, 10.433, 14.638], [2.687, 4.624, 19.74], [0.674, 8.074, 17.634], [5.154, 1.381, 16.642], [9.454, 1.742, 18.651], [0.842, 3.96, 17.394], [9.66, 6.89, 21.09], [9.785, 6.785, 16.977], [0.893, 8.423, 15.769], [3.396, 6.376, 13.504], [5.67, 8.14, 18.709], [4.821, 0.772, 11.756], [2.474, 7.481, 14.637], [5.087, 6.506, 18.415], [4.727, 3.807, 18.322], [7.817, 2.066, 16.416], [2.09, 9.233, 17.824], [6.142, 3.056, 17.266], [5.618, 9.063, 17.196], [6.294, 1.233, 14.092], [4.368, 2.202, 14.735], [7.877, 0.663, 13.615], [8.474, 10.346, 15.026], [3.197, 4.015, 14.091], [8.037, 9.969, 17.766], [1.856, 8.739, 13.504]]}, "structure_after_r2SCAN": {"cell_angstrom": [10.5, 10.5, 30.0], "elements": "O O Si O Si O Si O O O O Si O Si O O Si O O O O O O Si O O O O Si O O O Si Si Si O O Si O O Si O Si O O Si Si O O Si O Si Si O Si Si O O O O O O O O O O O Si O O Si Si O O Hf Hf O O O Hf Hf O O O O Hf Hf O Hf O Hf Hf O O O O O O O Hf Hf O O O O O O O O O Hf Hf O O O Hf Hf O O Hf O Hf O O O O Hf O Hf Hf O Hf Hf O O O O O Hf O Hf O O O W O O Yb O W O O O O O O O W O W O O O O W O O Yb W O O O O", "tags": "00001100111011010101000000110000100001011011001110101111010001100100101011122122111212212221211121221111211112211212122221222111222112221212122111111111111111111111111111111", "positions_angstrom": [[2.664, 7.051, 7.362], [5.564, 3.476, 7.833], [6.219, 0.589, 6.863], [2.446, 10.055, 8.773], [3.904, 4.753, 12.607], [8.638, 0.15, 10.165], [6.163, 3.412, 6.332], [1.375, 8.033, 5.329], [9.668, 0.153, 12.618], [6.673, 6.751, 10.005], [9.774, 8.341, 11.461], [8.824, 4.387, 7.151], [3.824, 8.091, 15.349], [5.341, 2.295, 11.323], [7.292, 1.156, 7.975], [0.547, 5.798, 11.199], [5.41, 6.345, 5.839], [4.056, 7.058, 9.724], [6.736, 7.254, 5.53], [0.502, 10.225, 10.188], [0.376, 8.959, 7.58], [8.032, 5.595, 7.831], [9.531, 3.603, 8.391], [0.558, 3.048, 8.413], [3.46, 4.846, 8.411], [6.916, 9.828, 6.129], [5.068, 5.628, 11.753], [6.195, 10.07, 9.858], [0.179, 8.973, 5.982], [4.008, 6.889, 5.145], [3.392, 2.081, 8.433], [5.607, 4.732, 5.515], [1.102, 4.271, 11.27], [7.649, 8.38, 6.321], [3.836, 6.4, 8.289], [9.908, 4.815, 6.01], [5.872, 1.86, 5.866], [9.734, 9.954, 11.151], [5.21, 6.528, 7.438], [1.187, 7.808, 9.729], [10.172, 3.045, 13.866], [7.77, 8.082, 7.931], [5.257, 6.931, 10.817], [9.269, 6.706, 9.616], [9.162, 8.438, 5.683], [3.307, 0.58, 7.811], [7.855, 6.788, 8.891], [0.178, 3.645, 12.459], [0.968, 2.182, 14.425], [0.934, 4.253, 5.905], [2.667, 4.338, 11.604], [4.21, 3.451, 8.697], [7.278, 0.767, 9.588], [5.014, 3.232, 12.622], [1.096, 9.258, 9.015], [5.745, 9.869, 11.405], [0.987, 2.714, 5.283], [4.626, 3.199, 10.212], [1.383, 4.032, 7.434], [1.86, 5.415, 5.271], [4.829, 0.07, 7.559], [0.999, 3.288, 9.959], [6.831, 1.976, 10.641], [2.594, 0.757, 6.356], [7.766, 3.491, 6.351], [10.118, 4.184, 15.071], [0.278, 0.039, 5.476], [2.464, 6.873, 5.742], [5.172, 8.376, 11.606], [0.528, 1.597, 7.665], [10.464, 7.151, 10.564], [1.073, 1.298, 6.135], [5.258, 3.335, 21.063], [8.366, 2.996, 20.606], [3.553, 8.409, 20.77], [2.595, 8.778, 24.344], [1.125, 8.781, 22.95], [1.8, 5.965, 15.384], [9.096, 8.789, 22.743], [2.597, 1.776, 24.343], [4.084, 10.43, 17.084], [6.635, 1.899, 18.741], [7.997, 0.109, 20.632], [1.45, 10.53, 24.764], [5.883, 3.728, 15.625], [2.596, 5.274, 24.341], [10.513, 3.528, 23.228], [10.663, 3.857, 21.155], [7.85, 5.28, 24.328], [3.894, 7.027, 24.714], [5.259, 7.029, 23.238], [3.35, 1.291, 20.69], [3.893, 10.527, 24.719], [9.945, 5.147, 19.091], [7.082, 9.91, 12.378], [2.16, 7.14, 21.016], [9.096, 1.779, 22.746], [10.466, 10.533, 21.148], [1.128, 5.277, 22.945], [5.257, 10.528, 23.241], [1.211, 5.641, 20.239], [4.889, 9.146, 19.275], [8.776, 2.271, 13.728], [4.944, 6.94, 21.105], [3.842, 8.782, 22.758], [7.849, 4.252, 17.405], [7.002, 5.304, 20.067], [5.178, 0.409, 21.136], [3.208, 0.45, 15.403], [6.372, 8.78, 22.945], [5.26, 3.528, 23.238], [1.808, 3.991, 15.366], [2.55, 10.118, 20.822], [6.374, 1.777, 22.951], [3.68, 1.328, 18.652], [10.515, 7.029, 23.227], [2.78, 3.19, 18.309], [9.147, 7.032, 24.696], [6.704, 10.526, 24.763], [7.849, 8.78, 24.33], [9.1, 5.281, 22.743], [8.758, 4.992, 20.69], [1.449, 3.529, 24.765], [9.145, 10.531, 24.706], [3.846, 1.775, 22.757], [10.319, 8.934, 18.795], [9.188, 8.976, 20.569], [1.622, 6.728, 18.46], [7.851, 1.778, 24.334], [10.511, 10.531, 23.231], [3.894, 3.524, 24.714], [5.093, 5.131, 20.088], [10.163, 1.889, 20.46], [6.374, 5.28, 22.944], [6.704, 3.532, 24.759], [1.452, 7.026, 24.759], [1.639, 2.223, 19.851], [9.144, 3.53, 24.699], [9.751, 4.942, 17.11], [3.846, 5.275, 22.758], [6.783, 1.649, 20.632], [1.128, 1.78, 22.949], [6.706, 7.03, 24.758], [7.594, 8.129, 19.689], [8.84, 0.54, 17.17], [10.41, 0.159, 16.378], [3.185, 3.017, 16.387], [1.285, 10.448, 14.7], [2.952, 4.69, 19.703], [0.907, 8.116, 17.574], [5.387, 1.491, 16.614], [9.59, 1.389, 18.607], [1.051, 3.938, 17.373], [10.019, 6.89, 21.05], [9.964, 6.875, 16.975], [1.135, 8.442, 15.712], [3.295, 6.328, 13.222], [6.268, 8.411, 18.38], [4.837, 0.73, 11.712], [2.519, 7.452, 14.434], [5.646, 6.772, 18.356], [5.0, 3.952, 18.27], [8.006, 1.952, 16.458], [2.426, 9.218, 17.766], [6.364, 3.09, 17.227], [5.628, 9.163, 16.771], [6.361, 1.309, 13.952], [4.574, 2.31, 14.712], [7.922, 0.574, 13.606], [8.292, 10.199, 15.068], [3.334, 4.029, 14.044], [7.778, 9.751, 17.793], [1.888, 8.832, 13.394]]}, "run_times": ["melt and quench of 2 cells with the learned potential PET-MAD, 64 runs (173 atoms): 2,274 to 6,916 s each on 4 vCPUs (AMD EPYC, Intel Xeon).", "r²SCAN relaxation in VASP, 128 runs (173 atoms): 1,358 to 14,206 s each on 16 vCPUs (AMD EPYC, Intel Xeon).", "HSE06 single point in VASP, 4 runs (173 atoms): 2,264 to 3,886 s each on 16 vCPUs (AMD EPYC, Intel Xeon)."]}